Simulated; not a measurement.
{"formula": "Fe15Ge8O36", "space_group": "P-1", "property": "magnetic ground state among collinear orders", "method": {"name": "r²SCAN+U (U = 2.5 eV on Fe)", "program": "dft", "known_error": "On oxides and halides with a U in our tests, it told rightly whether a magnet has a net moment or is an antiferromagnet in 158 of 184, missed measured ordered moments by 0.3 μB on average, and gave an order to 10 of 11 that really have none. Its competing phases and elements may have used one too. Put on one zero, their energies agreed within 0.13 meV per atom in nine of ten, but about one magnetic run in fifty ended in another state."}, "notes": ["The moments are spins alone, and a site's is that within a sphere whose radius is about 0.4 of its atom's shortest bond.", "A label such as Fe1 counts that element's sites, in the structure's order.", "In our tests on oxides, the gap in r²SCAN with a U missed measured ones by 0.5 eV on average, and was about as often too wide as too narrow."], "caution": "Some of these results are doubtful; see the notes after them.", "structure": {"cell": {"a": 7.835, "b": 9.008, "c": 10.486, "alpha": 65.99, "beta": 81.51, "gamma": 79.33}, "sites": [["Fe", "1a", 0, 0, 0], ["Fe", "2i", 0.037, 0.7637, 0.8025], ["Fe", "2i", 0.1651, 0.727, 0.4849], ["Fe", "2i", 0.1896, 0.0461, 0.488], ["Fe", "2i", 0.1907, 0.3883, 0.4881], ["Fe", "2i", 0.2544, 0.0891, 0.7503], ["Fe", "2i", 0.3088, 0.4382, 0.9994], ["Fe", "2i", 0.3374, 0.7761, 0.0067], ["Ge", "2i", 0.0084, 0.4102, 0.8067], ["Ge", "2i", 0.317, 0.0225, 0.1774], ["Ge", "2i", 0.4764, 0.7487, 0.6943], ["Ge", "2i", 0.4787, 0.4093, 0.6917], ["O", "2i", 0.0247, 0.5077, 0.6188], ["O", "2i", 0.0467, 0.8583, 0.6052], ["O", "2i", 0.0905, 0.1851, 0.5974], ["O", "2i", 0.1103, 0.2082, 0.8589], ["O", "2i", 0.1112, 0.5347, 0.8581], ["O", "2i", 0.1446, 0.885, 0.8701], ["O", "2i", 0.1987, 0.2226, 0.1249], ["O", "2i", 0.2025, 0.5852, 0.1092], ["O", "2i", 0.2232, 0.9122, 0.1091], ["O", "2i", 0.2785, 0.9364, 0.3607], ["O", "2i", 0.3072, 0.5857, 0.3874], ["O", "2i", 0.3064, 0.2554, 0.3759], ["O", "2i", 0.3638, 0.9474, 0.6288], ["O", "2i", 0.3624, 0.3017, 0.6362], ["O", "2i", 0.3842, 0.6217, 0.6347], ["O", "2i", 0.4566, 0.6562, 0.8791], ["O", "2i", 0.459, 0.9737, 0.868], ["O", "2i", 0.4676, 0.3309, 0.8743]], "relaxed_in": "r²SCAN+U (U = 2.5 eV on Fe)", "starting_structure": "a calculated one from the Materials Project"}, "values": {"magnetic_order": "antiferromagnetic", "kind_of_order_is_decided_in_this_method": true, "net_moment_μB_per_formula_unit": 0.0, "site_moments_μB": {"Fe1": [3.52, -3.52], "Fe2": [3.77, -3.77], "Fe3": [3.42, -3.42], "Fe4": [3.96, -3.96], "Fe5": [3.96, -3.96], "Fe6": [3.96, -3.96], "Fe7": [3.44, -3.44], "Fe8": [3.99, -3.99], "O1": [0.06, -0.06], "O2": [0.09, -0.09], "O3": [0.06, -0.06], "O4": [0.13, -0.13], "O5": [0.09, -0.09], "O6": [0.07, -0.07], "O7": [0.11, -0.11], "O8": [0.12, -0.12], "O9": [0.12, -0.12], "O10": [0.12, -0.12], "O11": [0.05, -0.05], "O13": [0.14, -0.14], "O16": [0.08, -0.08], "O17": [0.15, -0.15], "O18": [0.07, -0.07]}, "list_of_orders": [{"order": "spins opposed in none of the Fe5–Fe6 pairs at 2.99 Å, none of the Fe3–Fe5 pairs at 3.01 Å, none of the Fe7–Fe8 pairs at 3.07 Å, all of the Fe3–Fe5 pairs at 3.10 Å, none of the Fe7–Fe8 pairs at 3.12 Å and all of the Fe3–Fe6 pairs at 4.09 Å", "energy_meV_per_magnetic_atom": -50}, {"order": "the ground state's order (spins opposed in all of the Fe5–Fe6 pairs at 2.99 Å, all of the Fe3–Fe5 pairs at 3.01 Å, all of the Fe7–Fe8 pairs at 3.07 Å, none of the Fe3–Fe5 pairs at 3.10 Å, none of the Fe7–Fe8 pairs at 3.12 Å and all of the Fe3–Fe6 pairs at 4.09 Å)", "energy_meV_per_magnetic_atom": -50}, {"order": "spins opposed in none of the Fe5–Fe6 pairs at 2.99 Å, all of the Fe3–Fe5 pairs at 3.01 Å, all of the Fe7–Fe8 pairs at 3.07 Å, none of the Fe3–Fe5 pairs at 3.10 Å, all of the Fe7–Fe8 pairs at 3.12 Å and none of the Fe3–Fe6 pairs at 4.09 Å", "energy_meV_per_magnetic_atom": -49}, {"order": "parallel spins", "energy_meV_per_magnetic_atom": 0}]}, "ground_state": {"method": "r²SCAN+U", "program": "dft", "energy_above_hull_meV_per_atom": 19}, "notes_on_the_results": {"notes": ["By their coarse meshes of k-points, the list's energies can be several meV off.", "Spins are parallel out to 2.97 Å, and opposed in all of the Fe5–Fe6 pairs at 2.99 Å and in none of the Fe1–Fe8 pairs at 3.00 Å. The pairs that O bridges at over 140° are Fe–O–Fe at 4.08 Å (154°), all opposed.", "This is the lowest state found from 53 collinear starts. The list's distances and energies, per Fe, are from rougher runs with fewer k-points, on the structure relaxed from parallel spins. With the two compared states relaxed and with the full k-points, this state lies 53 meV per Fe below parallel spins. The order that is lowest in the list has no final run to set against this one, so the pattern of the opposed spins is in doubt. The list leaves out further states, from −48 up.", "The electrons with a U may settle in several states, and this is the lowest that a search found in this cell."]}}